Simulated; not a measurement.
{"formula": "GeTe", "space_group": "R3m", "property": "a dopant's or impurity's charge states, levels and formation energy", "of": {"defect": "interstitial As"}, "series": ["Guests between the atoms in GeTe (R3m)", "As between the atoms in different crystals"], "results": {"r²SCAN+rVV10": {"method": {"name": "r²SCAN+rVV10 supercell at one k-point, searched from several starting structures in PBEsol, with more supplied afterwards, corrected for its size, and set against HSE06's band edges, with the energies of the states that are stable or nearly so from a larger supercell of 100 atoms at four k-points", "program": "VASP 6.6.1 for the supercells and the alignment of the band edges, and our DFT code for the host's permittivities, gap in HSE06 and competing phases, with our own scripts for the search, the relaxations and the size correction", "known_error": "As it's run here, against 10 measured levels of interstitials (all in Si or Ge), this method was 0.08 eV off on average, or 7% of the gap (18% at worst), where guessing mid-gap is 27% off. Any that it didn't find in the gap (2) count as at its edge. That passed our mark. For impurities of all sorts it missed our pass mark in Ge, since it lacked over a fifth of the levels and it often mistook the change from one guest to another: 29 levels were 24% of the gap off on average, and mostly too high. The tests of the method as it's run here weren't blind: the calculation, and our rules for which values count, were refined after results on those cases had been seen, though nothing was fitted to them. Formation energies were checked only for 8 interstitial 3d metals in Si, and were 0.43 eV (16%) from measured ones on average, and mostly too low.", "formation_energies": "They are VASP's, all shifted by under 0.01 eV, which is our DFT code's difference from it on single points at a charge of −1, each with its own elements. That is because VASP's PAW files here are lighter."}, "values": {"host_band_gap_in_HSE06_eV": 0.72, "stable_charges": [3, 1, -1], "further_charges_may_be_stable": true, "transition_levels": [{"charges": "+3/+1", "above_valence_band_eV": 0.05, "below_conduction_band_eV": 0.67}, {"charges": "+1/-1", "above_valence_band_eV": 0.17, "below_conduction_band_eV": 0.55}], "formation_energy_with_fermi_level_at_valence_band_top_eV": {"+3": 2.19, "+2": 2.6, "+1": 2.29, "0": 2.46, "-1": 2.62, "-2": 3.62, "-3": 4.59, "-4": 5.43, "-5": 6.3}, "formation_energy_with_fermi_level_in_mid_gap_eV": 2.26, "growth_for_these_energies": {"favours_the_defect": "most", "chemical_potentials_from_elements_at_0_K_eV": {"As": -0.05}, "in_equilibrium_with": ["solid Ge₃AsTe₆ from our own calculations", "solid GeAs₂ from the Materials Project"]}}, "bader_charges": {"method": "Bader's partition of r²SCAN+rVV10's density in our DFT code, on VASP's structures and spins, in units of e. They are usually much smaller than formal charges.", "by_the_cell's_charge": {"+3": {"guest": 0.05, "nearest_neighbours": [{"element": "Ge", "count": 1, "mean_charge": 0.41, "in_the_perfect_crystal": 0.39}, {"element": "Te", "count": 3, "mean_charge": -0.24, "in_the_perfect_crystal": -0.39}]}, "+1": {"guest": -0.24, "nearest_neighbours": [{"element": "Ge", "count": 3, "mean_charge": 0.4, "in_the_perfect_crystal": 0.39}, {"element": "Te", "count": 1, "mean_charge": -0.16, "in_the_perfect_crystal": -0.39}]}, "−1": {"guest": -0.38, "nearest_neighbours": [{"element": "Ge", "count": 3, "mean_charge": 0.39, "in_the_perfect_crystal": 0.39}, {"element": "Te", "count": 1, "mean_charge": -0.23, "in_the_perfect_crystal": -0.39}]}}}, "second_code": {"method": "Our DFT code repeated the stable states in r²SCAN+rVV10 as single points on VASP's structures and spins, with its own PAW files and its own energies of the elements. It then searched each for a lower electronic state, with the spin free and the atoms held. The structures, the band edges, any change in a larger supercell and any hydrogen-like estimate are taken from the first calculation, so those aren't checked.", "levels_above_valence_band": {"(+3/+1)": {"VASP_eV": 0.05, "dft_eV": 0.04, "difference_as_percent_of_the_gap": -0.7}, "(+1/−1)": {"VASP_eV": 0.17, "dft_eV": 0.18, "difference_as_percent_of_the_gap": 2.8}}, "formation_energy_from_the_elements_in_mid_gap": {"VASP_eV": 2.21, "dft_eV": 2.21, "difference_as_percent": 0.1}, "search_by_charge": {"+3": "It found no state more than 0.05 eV lower.", "+1": "It found no state more than 0.05 eV lower.", "−1": "It found no state more than 0.05 eV lower."}}}, "HSE06": {"method": {"name": "HSE06 supercell at one k-point, with the atoms relaxed from where r²SCAN+rVV10 left them after a search in PBEsol, and also from where the other hybrid did, and from the structures that were supplied afterwards, and corrected for its size, with r²SCAN+rVV10's changes of energy in a larger supercell of 100 atoms at four k-points", "program": "Our DFT code, after the semilocal runs in VASP 6.6.1, with our own scripts for the search, the relaxations and the size correction", "known_error": "As it's run here, against 9 measured levels of interstitials (all in Si or Ge), this method was 0.13 eV off on average, or 12% of the gap (28% at worst), where guessing mid-gap is 26% off. Any that it didn't find in the gap (2) count as at its edge. That missed our pass mark, since it lacked over a fifth of the levels. It gave no value for 1 more. For impurities of all sorts it missed our pass mark in Ge, since it lacked over a fifth of the levels and it often mistook the change from one guest to another: 30 levels were 24% of the gap off on average, and mostly too high. The tests of the method as it's run here weren't blind: the calculation, and our rules for which values count, were refined after results on those cases had been seen, though nothing was fitted to them."}, "values": {"host_band_gap_eV": 0.72, "stable_charges": [3, 1, 0, -1], "further_charges_may_be_stable": true, "transition_levels": [{"charges": "+3/+1", "above_valence_band_eV": 0.04, "below_conduction_band_eV": 0.68}, {"charges": "+1/0", "above_valence_band_eV": 0.07, "below_conduction_band_eV": 0.65, "doubt": "One of its states may have a widely spread carrier, so it is less sure"}, {"charges": "0/-1", "above_valence_band_eV": 0.26, "below_conduction_band_eV": 0.46, "doubt": "Its hole may be widely spread, which in so small a cell makes it too deep"}]}}, "DD-RSH-CAM": {"method": {"name": "DD-RSH-CAM supercell at one k-point, with the atoms relaxed from where r²SCAN+rVV10 left them after a search in PBEsol, and also from where the other hybrid did, and from the structures that were supplied afterwards, and corrected for its size, with r²SCAN+rVV10's changes of energy in a larger supercell of 100 atoms at four k-points", "program": "Our DFT code, after the semilocal runs in VASP 6.6.1, with our own scripts for the search, the relaxations and the size correction", "known_error": "As it's run here, against 9 measured levels of interstitials (all in Si or Ge), this method was 0.23 eV off on average, or 20% of the gap (54% at worst), and mostly too high, where guessing mid-gap is 26% off. Any that it didn't find in the gap (2) count as at its edge. That missed our pass mark, since it lacked over a fifth of the levels. It gave no value for 1 more. For impurities of all sorts it missed our pass mark in Ge, since it lacked over a fifth of the levels and it often mistook the change from one guest to another: 30 levels were 23% of the gap off on average, and mostly too high. The tests of the method as it's run here weren't blind: the calculation, and our rules for which values count, were refined after results on those cases had been seen, though nothing was fitted to them."}, "values": {"host_band_gap_eV": 0.54, "stable_charges": [0, -1], "transition_levels": [{"charges": "0/-1", "above_valence_band_eV": 0.18, "below_conduction_band_eV": 0.36, "doubt": "Its hole may be widely spread, which in so small a cell makes it too deep"}]}}}, "agreement": "The functionals r²SCAN+rVV10, HSE06 and DD-RSH-CAM agree that this defect can turn negative (an acceptor level), but not on whether it can also turn positive (a donor level): in r²SCAN+rVV10 it is stable at a charge of +3, +1 and −1; in HSE06 at +3, +1, 0 and −1; in DD-RSH-CAM at 0 and −1. A level counts here however deep it is, and needn't dope the crystal. Further charges may be stable in r²SCAN+rVV10 and HSE06. Of the levels that can be compared, (0/−1) differs most: HSE06 and DD-RSH-CAM put it 36% and 33% of the way up their gaps, and differ by 3% of the gap. These results aren't independent: they share the structures that were supplied, the hybrids otherwise start from r²SCAN+rVV10's structures and spins, or from each other's, and try no other charge, and r²SCAN+rVV10 takes HSE06's band edges.", "formation_energy_from_the_elements_in_mid_gap": {"about": "The guest comes from its element at 0 K, and any atom that it replaces returns to its own, so no compound limits their chemical potentials. The Fermi level is in the middle of HSE06's gap, and each method has its own lowest charge there. The elements have r²SCAN's structures and magnetic orders in each method, but for weak moments and moves worth under 0.05 eV, and any change that r²SCAN found in a larger supercell is added in each. Unless it's noted otherwise, the r²SCAN and rev-vdW-DF2 values are VASP's, shifted by our DFT code's difference from it on single points in r²SCAN. The HSE06 value comes from the same code and supercells as its levels, with no dispersion forces. The rev-vdW-DF2 value comes from single points in VASP on r²SCAN's structures and spins, at each charge within 0.5 eV of the lowest in r²SCAN. HSE06's and rev-vdW-DF2's formation energies haven't been checked against measurements.", "r²SCAN+rVV10": {"program": "VASP, shifted towards our DFT code", "charge": -1, "energy_eV": 2.21}, "HSE06": {"program": "our DFT code", "charge": -1, "energy_eV": 2.29, "by_charge_with_fermi_level_at_valence_band_top_eV": {"+3": 2.26, "+1": 2.33, "0": 2.4, "−1": 2.65}}, "rev-vdW-DF2": {"program": "VASP, shifted towards our DFT code", "charge": -1, "energy_eV": 2.08}, "agreement": {"on_the_sign": "they agree", "spread_as_percent_of_the_mean_size": 10}}, "explaining_quantities": {"about": "These are for the first supercell, and the charges that came out stable, except those whose energy is only an estimate. Each functional relaxes from the last one's structure, and stops once it's predicted to gain under 8 meV more (16 in r²SCAN, after its first step), so distances may be a few hundredths of an Å off its own minimum, or still the last one's. One k-point can split bonds that should be equal, by as much as 6% for a soft centre in a narrow gap, and so a splitting of that size doesn't show a real distortion. A guest's move off its site may be false too. Orbitals are Kohn–Sham ones at the supercell's one k-point, which misses the band edges, and count from that functional's own valence-band top with no correction for the cell's charge, so they aren't transition levels. The nearest atoms needn't all be bonded.", "host_band_edges_on_r²SCAN+rVV10's_structure_with_the_mean_potentials_aligned": {"r²SCAN+rVV10": {"valence_band_top_eV": 0.0, "conduction_band_bottom_eV": 0.52}, "HSE06": {"valence_band_top_eV": -0.11, "conduction_band_bottom_eV": 0.61}}, "host_static_permittivity_in_r²SCAN_principal_values": [39.2, 105.8, 105.8], "r²SCAN+rVV10": {"moments_and_shares": "within VASP's atomic spheres", "by_charge": {"+3": {"nearest_atoms_Å": {"Ge": [2.45], "Te": [2.64, 2.8, 2.85]}, "largest_move_of_a_host_atom_Å": 0.71, "the_cell's_moment_μB": 0, "highest_filled_orbital": {"eV": -0.48, "percent_on_the_guest": 3}, "lowest_empty_orbital": {"eV": 0.32, "percent_on_the_guest": 14}}, "+1": {"nearest_atoms_Å": {"Te": [2.48], "Ge": [2.52, 2.58, 2.59]}, "largest_move_of_a_host_atom_Å": 0.94, "the_cell's_moment_μB": 0, "highest_filled_orbital": {"eV": -0.22, "percent_on_the_guest": 6}, "lowest_empty_orbital": {"eV": 0.24, "percent_on_the_guest": 10}}, "-1": {"nearest_atoms_Å": {"Te": [2.48], "Ge": [2.55, 2.56, 2.56]}, "largest_move_of_a_host_atom_Å": 1.16, "the_cell's_moment_μB": 0, "highest_filled_orbital": {"eV": -0.1, "percent_on_the_guest": 7}, "lowest_empty_orbital": {"eV": 0.74, "percent_on_the_guest": 0}}}}, "HSE06": {"moments_and_shares": "Hirshfeld's and Voronoi's, in our DFT code", "by_charge": {"+3": {"nearest_atoms_Å": {"Ge": [2.45], "Te": [2.64, 2.78, 2.85]}, "largest_move_of_a_host_atom_Å": 0.72, "the_cell's_moment_μB": 0, "highest_filled_orbital": {"eV": -0.53, "percent_on_the_guest": 4}, "lowest_empty_orbital": {"eV": 0.55, "percent_on_the_guest": 15}}, "+1": {"nearest_atoms_Å": {"Te": [2.51], "Ge": [2.52, 2.58, 2.6]}, "largest_move_of_a_host_atom_Å": 0.96, "the_cell's_moment_μB": 0, "highest_filled_orbital": {"eV": -0.25, "percent_on_the_guest": 5}, "lowest_empty_orbital": {"eV": 0.45, "percent_on_the_guest": 10}}, "0": {"nearest_atoms_Å": {"Te": [2.48], "Ge": [2.57, 2.6, 2.6]}, "largest_move_of_a_host_atom_Å": 1.07, "the_cell's_moment_μB": 1, "moment_on_the_guest_μB": 0.09, "highest_filled_orbital": {"eV": -0.05, "percent_on_the_guest": 8}, "lowest_empty_orbital": {"eV": 0.25, "percent_on_the_guest": 8}}, "-1": {"nearest_atoms_Å": {"Te": [2.49], "Ge": [2.55, 2.56, 2.57]}, "largest_move_of_a_host_atom_Å": 1.18, "the_cell's_moment_μB": 0, "highest_filled_orbital": {"eV": -0.11, "percent_on_the_guest": 7}, "lowest_empty_orbital": {"eV": 1.02, "percent_on_the_guest": 0}}}}, "DD-RSH-CAM": {"moments_and_shares": "Hirshfeld's and Voronoi's, in our DFT code", "by_charge": {"0": {"nearest_atoms_Å": {"Te": [2.5], "Ge": [2.58, 2.6, 2.6]}, "largest_move_of_a_host_atom_Å": 1.06, "the_cell's_moment_μB": 1, "moment_on_the_guest_μB": 0.09, "highest_filled_orbital": {"eV": -0.06, "percent_on_the_guest": 8}, "lowest_empty_orbital": {"eV": 0.13, "percent_on_the_guest": 8}}, "-1": {"nearest_atoms_Å": {"Te": [2.5], "Ge": [2.56, 2.57, 2.57]}, "largest_move_of_a_host_atom_Å": 1.16, "the_cell's_moment_μB": 0, "highest_filled_orbital": {"eV": -0.12, "percent_on_the_guest": 7}, "lowest_empty_orbital": {"eV": 0.75, "percent_on_the_guest": 0}}}}}, "structure": {"host": {"relaxed_in": "r²SCAN+rVV10", "relaxed_by": "our DFT code", "cell": {"a": 4.171, "c": 10.808}, "sites": [["Ge", "3a", 0, 0, 0], ["Te", "3a", 0, 0, 0.4678]], "starting_structure": "a calculated one from the Materials Project"}, "defect_in_r²SCAN+rVV10": {"supercell_vectors_Å": [[0.0, 0.0, -10.808], [10.428, 6.021, -3.603], [0.0, -12.042, -3.603]], "the_16_nearest_atoms_from_the_guest_by_charge_Å": {"+3": [["Ge", -0.02, -2.36, 0.64], ["Te", -0.24, 0.81, 2.51], ["Te", -2.25, -0.45, -1.59], ["Te", 2.23, -0.41, -1.72], ["Ge", -2.24, 2.02, 0.73], ["Ge", 2.31, 2.1, 0.32], ["Ge", 0.21, 0.87, -3.31], ["Te", -0.04, 3.21, -1.54], ["Te", -2.15, -2.85, 2.11], ["Te", 2.13, -2.88, 2.11], ["Te", -0.05, -4.04, -1.55], ["Ge", -4.07, -1.56, 0.43], ["Ge", 4.16, -1.62, 0.53], ["Te", 4.11, 0.8, 2.06], ["Ge", 2.07, -2.88, -3.08], ["Ge", 2.0, -0.45, 4.25]], "+1": [["Te", 1.86, -1.12, -1.21], ["Ge", -1.12, 0.61, -2.17], ["Ge", 1.38, 1.85, 1.15], ["Ge", -1.08, -1.87, 1.43], ["Te", -1.13, 0.47, 3.01], ["Te", -1.13, 3.11, -0.9], ["Te", -3.28, -0.74, -0.89], ["Ge", -3.14, 1.66, 1.29], ["Ge", 3.21, -2.03, 1.26], ["Te", 3.17, 0.46, 2.7], ["Te", 1.07, -3.1, 2.74], ["Te", 3.09, 2.82, -0.92], ["Ge", 0.98, -3.4, -2.55], ["Ge", 3.4, 0.6, -2.73], ["Te", -1.02, -4.22, -0.86], ["Ge", 1.0, 4.05, -2.44]], "-1": [["Te", 0.08, 0.06, 2.48], ["Ge", 2.16, 1.25, -0.54], ["Ge", -2.17, 1.31, -0.38], ["Ge", 0.05, -2.53, -0.38], ["Te", -2.09, -1.2, -2.39], ["Te", 2.24, -1.14, -2.38], ["Te", 0.12, 2.52, -2.38], ["Ge", 0.05, 0.04, -3.87], ["Te", -1.96, -3.48, 1.37], ["Te", -4.0, 0.05, 1.37], ["Ge", -2.17, -1.25, 3.51], ["Te", 2.16, -3.49, 1.36], ["Te", -1.96, 3.62, 1.36], ["Ge", 2.16, -1.35, 3.55], ["Ge", -0.1, 2.57, 3.54], ["Te", 4.18, 0.04, 1.36]]}}}, "notes": {"on all the methods": ["Charges from +3 to −5 were calculated, in a supercell of 50 atoms whose images lie 10.8 Å apart. There, at one mean-value k-point, away from Γ, VASP relaxed 155 defect structures with PBEsol, and then, with r²SCAN+rVV10, the best at each charge that the defect held. A relaxation stops, often at its first step in the second functional, once it is predicted to gain under 4 meV more in the first or 8 meV in the second (16 after its first step), and that gain is counted. One that runs out of steps may have up to 50 meV left. The size correction (after Kumagai and Oba) uses a static permittivity of 39 to 106 by axis. Of the structures in PBEsol, 108 began from random places, at charges of +3, +2, +1, 0, −1, −2, −3, −4 and −5, and five of these came to no usable end. Where PBEsol left other forms near the best there, the lowest few were relaxed in r²SCAN+rVV10 too. Last, four in PBEsol began from the best structure of a nearby charge. That stage, with its finds carried to nearby charges, lowered the first supercell's own state by 0.34 eV at +1. Since the first supercell's size can decide between close structures, one more of them, at a charge of 0, was relaxed in r²SCAN+rVV10 in a larger one too. No clearly lower state came of that. After all that, one more structure was supplied, since other runs of ours suggested a lower state or a further stable charge. At +3 there was one that we had relaxed from HSE06's structure in a first pass. That one was relaxed in r²SCAN+rVV10 in the first supercell and, if it was sound there, in the larger one, which decides. That lowered r²SCAN+rVV10's own state by 0.42 eV at +3. No such find was supplied at other charges, whose changes in the larger supercell stay as they were.", "But for what was supplied, only its likeliest places and some random ones were calculated, so a lower one may have been missed.", "A guest that takes a host atom's site, and leaves that atom between the others, can count as this defect too, but the search often misses such forms. The values aren't compared with those of the two as separate defects, which may cost less.", "Only the nearest neighbours are listed, so longer bonds may be left out.", "Every value leaves out spin–orbit coupling, which in r²SCAN+rVV10 narrows the host's gap by 0.10 eV (20%).", "The host was relaxed with its symmetry kept. On a coarser k-mesh that both codes took, VASP's gap with the supercell's PAW files differs from our DFT code's in HSE06 by −0.020 eV (−2.7%), and in DD-RSH-CAM by +0.030 eV (+5.5%).", "DD-RSH-CAM's share of exact exchange comes from the electronic permittivity in r²SCAN, and wasn't made self-consistent. Fitted to the screening in the random-phase approximation on r²SCAN's bands, its inverse range is 1.21 Å⁻¹.", "The search can still miss a lower structure. In 91 settled defects of a random sample, twelve further random starting structures at each charge that they held lowered the least energy at some Fermi level by over 0.1 eV in 11, in r²SCAN's first supercell. The median of those falls was 0.4 eV (17% of the gap), and the largest 1.9 eV. Counting unstable charges too, 27 of 424 states fell by over 0.1 eV. This record's values include no such further random structures.", "At a charge of +1, the stage with random starts replaced the search's earlier state, for a gain of under 0.5 eV. That earlier state didn't go on to any larger supercell or hybrid, where it could be the lower. ", "To scale any error here, 0.1 eV is 14% of this crystal's gap in HSE06. The tests and other runs of ours that the methods' notes cite mostly used earlier builds of the programs."], "on r²SCAN+rVV10": ["Aligned by the mean electrostatic potential, HSE06's valence-band top lies 0.11 eV below r²SCAN+rVV10's, and its conduction-band bottom 0.09 eV above r²SCAN+rVV10's, whose gap is 0.52 eV with the supercell's settings. Unless it is said below, a deep level stays put while those edges move, so its depth changes by that edge's shift.", "With r²SCAN+rVV10, VASP also relaxed the states that are stable or nearly so in a larger supercell, of 100 atoms whose images lie 14.0 Å apart, and corrected them likewise. That changed their energies by −0.16 eV at +3, −0.01 eV at +1, −0.08 eV at 0, +0.07 eV at −1, +0.24 eV at −2, +0.52 eV at −3, +0.71 eV at −4 and +0.74 eV at −5. In that cell they and the perfect crystal were last relaxed with four k-points in place of one, which by itself changed their energies by up to 0.19 eV, except that a state with a trapped or a widely spread carrier kept one, and takes that change from a state without it. One k-point had distorted the perfect crystal there, by 0.06 Å (root mean square), which the four undid. The first supercell keeps such a distortion, of 0.04 Å in r²SCAN+rVV10, so its structures are less sure. The results include those changes, while the structures and the relaxation that follows a capture are the first cell's. Any other charge takes the change of the nearest one that was repeated. Counting from the valence-band top, the first cell alone gave (+1/−1) at 0.12 eV.", "Where one more hole or electron leaves the structure and the other spins much as they were, the number of such carriers that are taken to move with their band edge grows by at most one, and beyond the stable charges it doesn't fall. ", "The level (+3/+1) takes more than one electron at once (negative U), and there the charge +2 lies 0.36 eV higher. The level (+1/−1) takes more than one electron at once, but there the charge 0 lies 0.01 eV higher, so near that a negative U isn't shown.", "At a charge of −1, it has 1 Te at 2.48 Å and 3 Ge at 2.56 Å, and one Te atom has moved 1.2 Å away from it. At a charge of +1, it has 1 Te at 2.48 Å and 3 Ge at 2.52 to 2.59 Å, and one Te atom has moved 0.9 Å away from it. At a charge of +3, it has 1 Ge at 2.45 Å and 3 Te at 2.64 to 2.85 Å, and one Ge atom has moved 0.7 Å away from it.", "From its element at 0 K, whatever else that would form, it costs 0.05 eV less.", "The following capture's numbers are only for information, and aren't settled, since a carrier has a wide orbital, which so small a cell confines. At a charge of +2 the defect can capture a hole from the valence-band top, which frees 0.41 eV. The atoms then move, by 12.9 amu^½ Å in mass-weighted distance. Any error in HSE06's gap passes into these energies. This capture is at the level (+3/+2), 0.41 eV above the valence-band top and 0.31 eV below the conduction-band bottom. That isn't among the levels above, since the state at a charge of +2 misses being stable by 0.36 eV where it comes nearest. In that state, with one unpaired electron, it has 1 Te at 2.49 Å and 3 Ge at 2.64 to 2.69 Å, and one Te atom has moved 0.9 Å away from it.", "That near the valence-band top, and at so high a charge, (+3/+1) may not lie in the gap at all, given the error of the correction for the cell's size. The study stops at a charge of +3, though the defect may have more electrons to lose. So a level may be missing, and the formation energy too high where the Fermi level is low. No sure result came of the search for a distortion that traps a hole at a charge of −3, so a lower state at a charge of −2 may have been missed.", "At a charge of −2, −3, −4 and −5, where it isn't stable, the last carriers may be the band's own, which only so small a cell holds near the defect. The level (+3/+1) lies inside r²SCAN's own valence band, and would leave the gap if it moved with that edge to HSE06's.", "The chemical potentials rest on energies at 0 K in r²SCAN+rVV10, by our DFT code, of the elements, the host and any competing phases, each relaxed within its symmetry and searched for lower magnetic states in small cells. Those phases were picked from lists of known and predicted crystals by earlier calculations and learned potentials' estimates, so one may have been missed. Unmeasured cells that seem to be only the host with a little of the guest weren't counted.", "The potentials depend on a compound of which our lists have no measured structure. If it isn't really so stable, the defect would usually cost less."], "on HSE06": ["Our DFT code then relaxed the perfect cell and twelve of the defect's structures in HSE06, on the same lattice but without dispersion forces. The perfect cell's atoms moved by up to 0.01 Å, which gained 0.01 eV, and the defect's structures were given the same moves beforehand. The valence-band top and the gap of 0.72 eV are HSE06's by our DFT code for the crystal's own cell, whose atoms were relaxed likewise, but on a k-mesh and with its symmetry kept. That hardly changed the gap.", "A carrier is widely spread in the hybrid. In so small a cell such a hole's exchange with itself and the size correction tend to make its level too deep, and it may really be shallow.", "At each structure's end our DFT code searched for a lower electronic state, with the net spin free. The atoms were held in that search, so it can miss a state that is lower only once they have moved. For the states that count it found none more than 0.03 eV lower.", "At a charge of +3 the defect was also relaxed from the structure and spin that it has in DD-RSH-CAM, which gave no clearly lower state that it holds tightly. Last, this hybrid relaxed the defect straight from each supplied structure. At +3 that gave no clearly lower state that is counted.", "With r²SCAN+rVV10, VASP also relaxed the states that are stable or nearly so in a larger supercell, of 100 atoms whose images lie 14.0 Å apart, and corrected them likewise. That changed their energies by −0.16 eV at +3, −0.01 eV at +1, −0.08 eV at 0, +0.07 eV at −1, +0.24 eV at −2, +0.52 eV at −3, +0.71 eV at −4 and +0.74 eV at −5. In that cell they and the perfect crystal were last relaxed with four k-points in place of one, which by itself changed their energies by up to 0.19 eV, except that a state with a trapped or a widely spread carrier kept one, and takes that change from a state without it. One k-point had distorted the perfect crystal there, by 0.06 Å (root mean square), which the four undid. The first supercell keeps such a distortion, of 0.04 Å in r²SCAN+rVV10, so its structures are less sure. HSE06 wasn't run in that cell, and its energies at those charges are given the same changes. Any other charge takes the change of the nearest one that was repeated.", "As the Fermi level rises through the gap, the defect's charge goes from +3 to +1, then 0, then −1. (+3/+1) lies 0.04 eV above the valence-band top and 0.68 eV below the conduction-band bottom. It takes more than one electron at once, but there the charge +2 lies 0.07 eV higher, so near that a negative U isn't shown. (+1/0) lies 0.07 eV above the valence-band top and 0.65 eV below the conduction-band bottom. (0/−1) lies 0.26 eV above the valence-band top and 0.46 eV below the conduction-band bottom.", "Counting from the valence-band top, the study from r²SCAN+rVV10's energies, in the same gap, has (+3/+1) at 0.05 eV; (+1/−1) at 0.16 eV.", "At a charge of −1, it has 1 Te at 2.49 Å and 3 Ge at 2.56 Å, and one Te atom has moved 1.2 Å away from it. At a charge of 0, with one unpaired electron and 36% of the atoms' spin on one As, three Te and two Ge, it has 1 Te at 2.48 Å and 3 Ge at 2.57 to 2.60 Å, and one Te atom has moved 1.1 Å away from it. At a charge of +1, it has 1 Te at 2.51 Å and 3 Ge at 2.52 to 2.60 Å, and one Te atom has moved 1.0 Å away from it. At a charge of +3, it has 1 Ge at 2.45 Å and 3 Te at 2.64 to 2.85 Å, and one Ge atom has moved 0.7 Å away from it.", "In HSE06 some of the charge is in a band at a charge of −2, so that state is left out.", "The defect's own relaxation in HSE06 gained 0.08 eV at +3, 0.01 eV at +2, 0.02 eV at +1, 0.03 eV at 0, 0.02 eV at −1, 0.10 eV at −3, 0.06 eV at −4 and 0.05 eV at −5. At a charge of 0 a carrier has a wide orbital, which in so small a cell gains up to 0.10 eV too much by exchange with itself, so it may be bound that much less.", "The following capture's numbers are only for information, and aren't settled, since a carrier has a wide orbital, which so small a cell confines. At a charge of 0 the defect can capture an electron from the conduction-band bottom, which frees 0.46 eV. The atoms then move, by 2.8 amu^½ Å in mass-weighted distance, and give 0.08 eV to phonons, so the emission peaks at 0.38 eV. They relax too little within the cell for the phonons' energy to be told from noise, but by a classical estimate the band is 0.15 eV wide at half its height at 300 K. As it came, that energy is 15 meV, for a Huang–Rhys factor of 5.5, which is only for information. The two states' parabolas cross 0.43 eV up, which is the classical barrier to capture without light. Any error in HSE06's gap passes into these energies.", "That near the valence-band top, and at so high a charge, (+3/+1) may not lie in the gap at all, given the error of the correction for the cell's size. The study stops at a charge of +3, though the defect may have more electrons to lose. So a level may be missing where the Fermi level is low. No sure result came of the search for a distortion that traps a hole at a charge of −3, so a lower state at a charge of −2 may have been missed.", "The charge 0 is stable by only 0.10 eV, which is within this method's error, so it may not be stable at all."], "on DD-RSH-CAM": ["Our DFT code then relaxed the perfect cell and twelve of the defect's structures in DD-RSH-CAM, on the same lattice but without dispersion forces. The perfect cell's atoms moved by up to 0.01 Å, which gained 0.01 eV, and the defect's structures were given the same moves beforehand. The valence-band top and the gap of 0.54 eV are DD-RSH-CAM's by our DFT code for the crystal's own cell, whose atoms were relaxed likewise, but on a k-mesh and with its symmetry kept. That narrowed the gap by 0.01 eV. DD-RSH-CAM's share of exact exchange falls from 100% at short range to 3% at long range, which is the inverse of the crystal's electronic permittivity, and is half way between at 0.4 Å.", "A carrier is widely spread in the hybrid. In so small a cell such a hole's exchange with itself and the size correction tend to make its level too deep, and it may really be shallow.", "At each structure's end our DFT code searched for a lower electronic state, with the net spin free. The atoms were held in that search, so it can miss a state that is lower only once they have moved. For the states that count it found none more than 0.03 eV lower.", "At a charge of +3 the defect was also relaxed from the structure and spin that it has in HSE06, which gave no clearly lower state that it holds tightly. Last, this hybrid relaxed the defect straight from each supplied structure. At +3 that gave no clearly lower state that is counted.", "With r²SCAN+rVV10, VASP also relaxed the states that are stable or nearly so in a larger supercell, of 100 atoms whose images lie 14.0 Å apart, and corrected them likewise. That changed their energies by −0.16 eV at +3, −0.01 eV at +1, −0.08 eV at 0, +0.07 eV at −1, +0.24 eV at −2, +0.52 eV at −3, +0.71 eV at −4 and +0.74 eV at −5. In that cell they and the perfect crystal were last relaxed with four k-points in place of one, which by itself changed their energies by up to 0.19 eV, except that a state with a trapped or a widely spread carrier kept one, and takes that change from a state without it. One k-point had distorted the perfect crystal there, by 0.06 Å (root mean square), which the four undid. The first supercell keeps such a distortion, of 0.04 Å in r²SCAN+rVV10, so its structures are less sure. DD-RSH-CAM wasn't run in that cell, and its energies at those charges are given the same changes. Any other charge takes the change of the nearest one that was repeated.", "As the Fermi level rises through the gap, the defect's charge goes from 0 to −1. (0/−1) lies 0.18 eV above the valence-band top and 0.36 eV below the conduction-band bottom. No positive state was found to be stable in the gap (though the crossing (+1/0) lies only 0.04 eV inside the valence band).", "Counting from the valence-band top, the study from r²SCAN+rVV10's energies, in HSE06's gap of 0.7 eV, has (+3/+1) at 0.05 eV; (+1/−1) at 0.16 eV. That puts (+3/+1) 0.67 eV and (+1/−1) 0.56 eV below HSE06's conduction-band bottom.", "At a charge of −1, it has 1 Te at 2.50 Å and 3 Ge at 2.57 Å, and one Te atom has moved 1.2 Å away from it. At a charge of 0, with one unpaired electron, it has 1 Te at 2.50 Å and 3 Ge at 2.60 Å, and one Te atom has moved 1.1 Å away from it.", "At a charge of +1 it can rearrange, but the best such structure that was found misses being stable by 0.04 eV where it comes nearest: it has 1 Te at 2.51 Å and 3 Ge at 2.53 to 2.60 Å, and one Te atom has moved 1.0 Å away from it.", "The defect's own relaxation in DD-RSH-CAM gained 0.01 eV at +3, 0.01 eV at +2, 0.02 eV at +1, 0.01 eV at 0, 0.01 eV at −1, 0.01 eV at −2, 0.01 eV at −3, 0.01 eV at −4 and 0.01 eV at −5. At a charge of 0 a carrier has a wide orbital, which in so small a cell gains up to 0.05 eV too much by exchange with itself, so it may be bound that much less.", "The following capture's numbers are only for information, and aren't settled, since a carrier has a wide orbital, which so small a cell confines. At a charge of 0 the defect can capture an electron from the conduction-band bottom, which frees 0.36 eV. The atoms then move, by 2.5 amu^½ Å in mass-weighted distance, and give 0.09 eV to phonons, so the emission peaks at 0.27 eV. They relax too little within the cell for the phonons' energy to be told from noise, but by a classical estimate the band is 0.16 eV wide at half its height at 300 K. As it came, that energy is 14 meV, for a Huang–Rhys factor of 6.1, which is only for information. The two states' parabolas cross 0.21 eV up, which is the classical barrier to capture without light. Any error in DD-RSH-CAM's gap passes into these energies.", "No sure result came of the search for a distortion that traps a hole at a charge of −3, so a lower state at a charge of −2 may have been missed."]}, "run_times": ["HSE06 single point, with a search for lower states, in our DFT code, 2 runs (50 to 51 atoms): 73 to 167 s each on 8 vCPUs (AMD EPYC).", "HSE06 relaxation, with a search for lower states, in our DFT code, 14 runs (50 to 51 atoms): 144 to 1,316 s each on 8 vCPUs (AMD EPYC, Intel Xeon).", "HSE06 band edges of the host in our DFT code (2 atoms): 6 s on 16 vCPUs (AMD EPYC).", "HSE06 relaxation of the host's own cell in our DFT code (2 atoms): 12 s on 8 vCPUs (AMD EPYC).", "HSE06 band edges of the host in our DFT code (2 atoms): 37 s on 8 vCPUs (Intel Xeon).", "DD-RSH-CAM single point, with a search for lower states, in our DFT code, 2 runs (50 to 51 atoms): 85 to 220 s each on 8 vCPUs (AMD EPYC).", "DD-RSH-CAM relaxation, with a search for lower states, in our DFT code, 13 runs (50 to 51 atoms): 124 to 923 s each on 8 vCPUs (AMD EPYC, Intel Xeon).", "DD-RSH-CAM band edges of the host in our DFT code (2 atoms): 9 s on 16 vCPUs (AMD EPYC).", "DD-RSH-CAM relaxation of the host's own cell in our DFT code (2 atoms): 9 s on 8 vCPUs (AMD EPYC).", "DD-RSH-CAM band edges of the host in our DFT code (2 atoms): 42 s on 8 vCPUs (Intel Xeon).", "HSE06 single point of a reference in our DFT code (2 atoms): 28 s on 8 vCPUs (AMD EPYC).", "r²SCAN+rVV10 single point, with a search for lower states, in our DFT code, 4 runs (50 to 51 atoms): 38 to 94 s each on 8 vCPUs (AMD EPYC).", "r²SCAN+rVV10 single point of a reference in our DFT code (2 atoms): 8 s on 8 vCPUs (Intel Xeon)."]}